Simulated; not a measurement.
{"formula": "SrAg2Br4", "space_group": "C2/m", "property": "relaxed structure and formation energy", "method": {"name": "r²SCAN+rVV10", "program": "dft"}, "notes": ["A learned potential took the relaxation's first steps, and DFT finished it. No distortion of lower symmetry was looked for, except any that an order of spins or orbitals brings, so the crystal may be unstable against one.", "The hull is built from a list of measured and predicted phases of these elements, in the same method. Most of those were relaxed by a learned potential and then loosely by DFT, which in a few left the potential's cell as it was.", "In our tests the cohesive energies of 22 transition metals missed by 0.4 eV per atom on average, and a compound carries its elements' errors in proportion.", "A label such as Br1 counts that element's sites, in the structure's order.", "The formation energy is relative to fcc Ag, fcc Sr (ferromagnetic in r²SCAN+rVV10, unlike the real metal; the moments lower that metal by about 8 meV per Sr atom) and solid Br₂.", "r²SCAN+rVV10 puts Cu's and Ag's filled d levels too high, so such a compound's gap is typically 1 to 2 eV too narrow, and can close."], "caution": "Some of these results are doubtful; see the notes after them.", "structure": {"cell": {"a": 12.28, "b": 4.588, "c": 7.849, "beta": 102.06}, "sites": [["Ag", "4i", 0.3781, 0, 0.4485], ["Sr", "2a", 0, 0, 0], ["Br", "4i", 0.1268, 0, 0.3795], ["Br", "4i", 0.3685, 0, 0.1096]], "relaxed_in": "r²SCAN+rVV10", "before_relaxation": {"source": "a calculated one from the Alexandria database", "space_group": "C2/m", "cell": {"a": 14.191, "b": 4.629, "c": 7.618, "beta": 103.94}, "sites": [["Ag", "4i", 0.3425, 0, 0.4171], ["Sr", "2a", 0, 0, 0], ["Br", "4i", 0.1323, 0, 0.3896], ["Br", "4i", 0.3781, 0, 0.0907]]}}, "values": {"formation_energy_eV_per_atom": -1.225, "energy_above_hull_meV_per_atom": 64, "cohesive_energy_eV_per_atom": 3.25, "band_gap_eV": 2.59, "gap_is_direct": true, "least_direct_gap_eV": 2.59, "density_g_per_cm3": 4.78, "volume_Å3_per_atom": 30.89, "magnetic_order": "none", "dimensions_of_bonding": 3, "is_polar": false, "nearest_neighbours_Å": {"Ag–Br": 2.64, "Sr–Br": 3.03}, "neighbours": {"Ag": "4 Br (1 at 2.64, 2 at 2.67 and 1 at 3.02 Å) and 1 Ag at 2.93 Å [AgBr₄, with angles of 88, 89, 119 and 121°]", "Sr": "6 Br (4 at 3.03 and 2 at 3.06 Å) [SrBr₆ octahedron, angles 82 to 98°]", "Br1": "3 Ag (2 at 2.67 and 1 at 3.02 Å, the nearest two 119° apart) and 1 Sr at 3.06 Å", "Br2": "1 Ag at 2.64 Å and 2 Sr at 3.03 Å"}, "lowest_mixture_of_other_formulas": [{"formula": "Sr2AgBr5", "space_group": "C2/c", "share_of_atoms": 0.571, "formation_energy_eV_per_atom": -1.929, "structure_is_by_analogy": true}, {"formula": "AgBr", "space_group": "Fm-3m", "share_of_atoms": 0.429, "formation_energy_eV_per_atom": -0.436, "structure_is_from": "the Materials Project"}], "energy_above_that_mixture_meV_per_atom": 64}, "notes_on_the_results": {"notes": ["The crystal's relaxation moved far from the starting structure.", "Through its 4 Br, Ag shares edges with 2 Ag, and corners with 2 Ag (Ag–Br–Ag 119°) and 5 Sr. Through its 6 Br, Sr shares edges with 2 Sr, and corners with 10 Ag.", "Another structure of this formula, one from Alexandria in space group C2/m too but with its atoms arranged differently, lies 5 meV per atom below the crystal. That structure has a formation energy of −1.230 eV per atom and 29.5 Å³ per atom, and is listed with 7 atoms in its primitive cell. On its own mesh of k-points, that structure's gap is 2.6 eV in r²SCAN+rVV10.", "No moments survive from a start with parallel spins.", "The band gap is direct, at Γ. The valence bands are as high at a point near k = (1, 0.39, 0), to within 0.01 eV. Here k is in the reciprocal axes of the conventional cell."], "on_the_method": {"known_error": "On compounds with a large volume per atom in our tests, it missed measured formation enthalpies by 0.06 eV per atom and volumes by 1.7% on average. Its competing phases and elements may have used any of our builds. Put on one zero, their energies agreed within 0.13 meV per atom in nine of ten, but about one magnetic run in fifty ended in another state."}}, "run_times": {"relaxation_and_ground_state": ["The learned potential PET-MAD, first guess at the structure, which DFT may not use (7 atoms): 9 s on 4 vCPUs (Intel Xeon).", "r²SCAN+rVV10 single point, 2 runs (7 atoms): 6 s (45 k-points, spin-polarised) and 8 s (192 k-points) on 4 vCPUs (AMD EPYC).", "r²SCAN+rVV10 relaxation, 2 runs (7 atoms): 6 s (50 k-points, 2 steps) and 13 s (45 k-points, 9 steps) on 4 vCPUs (AMD EPYC).", "r²SCAN+rVV10 single point with band energies (7 atoms, 50 k-points, bands at 106 k-points): 8 s on 16 vCPUs (Intel Xeon).", "r²SCAN+rVV10 single point with band energies (7 atoms, 50 k-points, bands at 24 k-points): 5 s on 4 vCPUs (AMD EPYC).", "Together these used 5.3 vCPU-minutes."]}}